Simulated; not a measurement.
{"material": "amorphous SiO₂/largely crystalline HfO₂ with an oxide layer of 75% Lu and 25% Ca", "family": "dipole layers between amorphous silica and largely crystalline hafnia", "design": {"dopant": "Ca", "codopant": "Lu", "share": 75}, "added_cations_1e14_per_cm2": {"Ca": 1.81, "Lu": 5.44}, "method": "Learned potentials made this structure. NEP89 quenched the two films, and PET-MAD relaxed them, and then, with every mass set to 25 u, melted the middle of the stack at 5000 K, held it at 3200 K for 4.5 ps, cooled it to 1400 K in 9 ps and then to 100 K, and relaxed it. r²SCAN at 500 eV (PAW, Γ point, dipole correction) then relaxed it for up to 12 steps, towards 0.12 eV/Å. Atoms tagged 0 stayed where the potentials put them, and those tagged 2 moved as one body. The undoped stacks' and crystalline oxides' values were calculated beforehand in the DFT code, with the same PAW files. A threshold shift is the vacuum step of a blank, which is the same stack with a layer of HfO₂, less this stack's.", "check_against_measurements": "This method missed its check: for six elements, differences between mean shifts were 0.32 V off, where 0.25 was allowed and predicting no change gives 0.44. That supports a large change's direction, and not its size. The other quantities are unchecked. No measured shift was compared for Ca. No measured shift was compared for Lu.", "limits": "There is no silicon channel, gate metal or fixed charge, and the layer was put at the interface by hand. The potentials have no explicit long-range electrostatics. PET-MAD's energies favour large dipoles more than r²SCAN's do, so it probably exaggerates differences between layers. The slab's free faces can set its gap. The melt's height is fixed by an assumed volume for each oxide, which the added thickness mostly repeats.", "note": "This is one small glass. Its step scatters from glass to glass by 0.6 to 1.2 V, depending on the layer, so only the mean of many is a prediction. A state's shares are as the DFT code divides it among the atoms, and another division would give other shares.", "zero_of_the_shifts": "The blank only adds HfO₂ to HfO₂, which should shift nothing, yet its vacuum step lies 0.26 ± 0.05 V from that of the stack with no layer, for an unknown cause. So the zero of these shifts is unsure by about that much, and those from the blank were mostly more negative than the measured ones.", "threshold_shift_of_all_cells_V": {"mean": -0.442, "standard_error": 0.078, "cells": 128, "mean_from_the_stack_with_no_layer": -0.178}, "r2SCAN": {"vacuum_step_hafnia_less_silica_eV": -2.78, "slab_gap_eV": 2.928, "highest_filled_state_shares": {"O": 0.93, "Si": 0.02, "Hf": 0.0, "Lu": 0.03, "Ca": 0.02}, "lowest_empty_state_shares": {"O": 0.51, "Si": 0.01, "Hf": 0.41, "Lu": 0.06, "Ca": 0.0}, "threshold_shift_V": 1.689, "largest_force_left_eV_per_angstrom": 0.105, "dopants": {"Ca": {"effective_coordination_number": 4.3, "oxygen_bond_angstrom": 2.326, "share_of_its_oxygens_on_Si": 0.89, "share_of_its_oxygens_on_Hf": 0.11}, "Lu": {"effective_coordination_number": 4.88, "oxygen_bond_angstrom": 2.196, "share_of_its_oxygens_on_Si": 0.48, "share_of_its_oxygens_on_Hf": 0.72}}, "Si_O_Si_bridges": 39, "oxygens_on_one_Si": 18, "O_O_bonds": 0}, "structure_from_the_learned_potentials": {"cell_angstrom": [10.5, 10.5, 29.0], "elements": "O O O Si O O Si Si O O O O O O Si O O Si Si O O O Si O O Si Si Si Si O O O Si Si O O O O O O O O O Si O Si O O O O O O Si Si Si O Si O Si O Si O O Si O Si Si O O O O O O O Hf Hf O O O Hf O O O Hf O Hf Hf O O O O Hf O Hf O O Hf O Hf O Hf O O Hf O Hf O O O O O O Hf O O O O Hf Hf Hf O O O O O Hf O Hf O O O Hf Hf Hf O O Hf O Hf O O O O O O O Lu O Lu O O Lu Lu Ca O Lu O O O Ca Lu O O", "tags": "0101010001001100011110011111000000101000011100110011001110000000111100112121111221111222211111112111122221221222211122112221111212112112212211211111111111111111111", "positions_angstrom": [[1.491, 1.993, 8.791], [3.522, 3.078, 10.632], [9.067, 2.102, 5.285], [3.712, 8.653, 11.977], [9.126, 8.83, 7.443], [0.392, 2.046, 17.68], [10.117, 4.784, 8.167], [3.852, 3.66, 6.454], [1.049, 8.034, 7.51], [4.158, 8.24, 10.472], [8.272, 7.332, 5.442], [5.706, 0.946, 8.012], [7.334, 2.236, 9.607], [0.57, 10.055, 8.92], [5.2, 6.271, 7.069], [8.322, 10.027, 5.248], [3.523, 3.583, 8.014], [1.465, 0.641, 9.68], [3.166, 5.062, 16.467], [6.455, 4.622, 12.183], [7.975, 8.996, 13.94], [2.605, 4.09, 5.542], [10.39, 8.672, 8.445], [3.122, 0.727, 9.811], [8.988, 2.952, 12.899], [8.585, 3.639, 14.267], [6.191, 1.749, 14.33], [7.028, 5.856, 12.973], [1.323, 4.971, 5.916], [8.034, 4.657, 5.639], [4.728, 7.453, 6.063], [4.507, 6.543, 8.516], [7.152, 0.854, 8.763], [3.943, 8.838, 6.359], [2.129, 6.933, 9.625], [4.949, 4.838, 6.364], [10.419, 5.125, 9.726], [9.481, 3.463, 7.463], [6.614, 1.457, 5.566], [8.233, 0.871, 7.544], [0.058, 4.29, 5.177], [7.264, 10.125, 9.779], [1.84, 1.028, 13.531], [3.504, 7.672, 9.091], [1.112, 4.947, 7.544], [1.286, 8.006, 5.897], [6.511, 0.455, 15.346], [2.276, 9.392, 11.986], [4.82, 10.1, 5.932], [6.773, 6.34, 7.33], [8.29, 5.295, 14.016], [10.141, 7.748, 9.746], [9.26, 3.594, 5.846], [5.319, 1.043, 6.422], [3.027, 2.538, 9.236], [4.489, 8.417, 15.123], [1.165, 10.448, 12.51], [9.29, 6.03, 7.528], [9.034, 8.709, 5.818], [0.013, 8.662, 5.169], [8.076, 6.075, 6.446], [2.578, 8.879, 5.508], [1.52, 6.485, 5.42], [8.101, 0.973, 5.921], [4.837, 9.653, 12.518], [4.323, 7.028, 14.269], [0.657, 6.533, 10.234], [0.603, 6.512, 11.83], [3.565, 8.89, 7.938], [4.25, 2.17, 6.026], [3.521, 7.306, 12.908], [6.4, 1.523, 12.738], [6.933, 5.51, 23.125], [0.162, 6.024, 17.751], [4.221, 5.747, 23.225], [4.058, 5.514, 19.462], [9.978, 3.796, 19.197], [3.346, 9.56, 21.12], [2.784, 9.077, 18.13], [4.338, 1.845, 23.264], [8.245, 0.396, 23.267], [0.419, 10.475, 19.818], [5.233, 6.969, 19.071], [9.486, 8.943, 19.571], [4.298, 4.232, 17.308], [7.003, 7.438, 22.438], [1.439, 3.703, 21.655], [5.3, 7.46, 23.658], [0.019, 3.628, 23.244], [8.772, 0.02, 18.603], [4.58, 1.867, 14.557], [1.583, 7.406, 18.507], [2.877, 6.177, 17.614], [1.43, 0.101, 17.974], [8.327, 1.517, 20.919], [2.675, 1.037, 19.488], [9.596, 9.218, 23.06], [2.627, 6.806, 20.199], [3.627, 2.509, 18.645], [7.028, 6.913, 16.178], [10.382, 4.043, 17.241], [8.062, 8.196, 23.831], [8.348, 6.32, 21.294], [9.212, 5.247, 22.818], [5.728, 2.094, 21.831], [9.566, 1.773, 19.33], [2.752, 2.254, 22.182], [4.932, 5.534, 21.41], [0.21, 8.764, 17.808], [2.367, 5.16, 22.662], [3.016, 0.137, 23.424], [8.52, 9.151, 21.349], [6.423, 4.016, 21.676], [1.831, 4.12, 16.253], [5.305, 1.708, 17.62], [5.613, 9.465, 17.241], [10.295, 6.907, 23.304], [4.211, 9.074, 22.894], [6.559, 8.619, 15.383], [6.943, 0.415, 17.824], [4.669, 3.795, 23.739], [5.529, 0.155, 23.384], [8.056, 3.434, 22.723], [7.972, 2.254, 18.01], [0.186, 7.349, 20.057], [9.148, 5.616, 19.607], [5.1, 3.625, 19.621], [9.423, 1.939, 22.601], [7.468, 4.418, 19.951], [0.244, 0.49, 23.212], [0.563, 0.154, 15.927], [8.826, 7.024, 16.863], [6.865, 0.254, 21.758], [9.652, 9.492, 15.123], [9.818, 3.407, 15.356], [2.914, 7.488, 23.12], [1.725, 0.358, 21.691], [8.383, 7.41, 18.781], [1.331, 6.965, 21.913], [5.836, 8.909, 21.491], [0.343, 2.052, 21.099], [0.052, 5.204, 21.24], [0.873, 8.934, 22.027], [6.286, 0.054, 19.664], [0.757, 0.753, 11.164], [7.802, 6.979, 12.098], [4.717, 8.987, 19.406], [2.488, 3.916, 19.76], [1.335, 2.029, 15.323], [7.168, 2.992, 14.888], [2.756, 1.374, 16.865], [6.615, 3.811, 17.998], [4.347, 0.269, 16.009], [4.002, 1.398, 12.032], [3.667, 5.792, 15.106], [9.67, 7.298, 13.009], [10.464, 9.544, 13.182], [8.472, 5.008, 17.409], [10.021, 7.558, 15.208], [6.887, 9.2, 11.632], [7.417, 2.899, 11.489], [5.901, 6.721, 13.859], [8.23, 9.197, 16.537]]}, "structure_after_r2SCAN": {"cell_angstrom": [10.5, 10.5, 29.0], "elements": "O O O Si O O Si Si O O O O O O Si O O Si Si O O O Si O O Si Si Si Si O O O Si Si O O O O O O O O O Si O Si O O O O O O Si Si Si O Si O Si O Si O O Si O Si Si O O O O O O O Hf Hf O O O Hf O O O Hf O Hf Hf O O O O Hf O Hf O O Hf O Hf O Hf O O Hf O Hf O O O O O O Hf O O O O Hf Hf Hf O O O O O Hf O Hf O O O Hf Hf Hf O O Hf O Hf O O O O O O O Lu O Lu O O Lu Lu Ca O Lu O O O Ca Lu O O", "tags": "0101010001001100011110011111000000101000011100110011001110000000111100112121111221111222211111112111122221221222211122112221111212112112212211211111111111111111111", "positions_angstrom": [[1.491, 1.993, 8.791], [3.408, 3.222, 10.624], [9.067, 2.102, 5.285], [3.653, 8.818, 11.861], [9.126, 8.83, 7.443], [0.462, 2.294, 17.512], [10.117, 4.784, 8.167], [3.852, 3.66, 6.454], [1.049, 8.034, 7.51], [4.186, 8.33, 10.415], [8.272, 7.332, 5.442], [5.706, 0.946, 8.012], [7.308, 2.26, 9.559], [0.602, 10.027, 8.978], [5.2, 6.271, 7.069], [8.322, 10.027, 5.248], [3.523, 3.583, 8.014], [1.473, 0.665, 9.686], [3.218, 5.286, 16.287], [6.504, 4.775, 12.092], [7.947, 9.184, 13.825], [2.605, 4.09, 5.542], [10.39, 8.672, 8.445], [3.13, 0.802, 9.865], [9.097, 3.18, 12.8], [8.647, 3.881, 14.144], [6.286, 1.981, 14.198], [7.058, 6.038, 12.844], [1.323, 4.971, 5.916], [8.034, 4.657, 5.639], [4.728, 7.453, 6.063], [4.507, 6.543, 8.516], [7.152, 0.854, 8.763], [3.943, 8.838, 6.359], [2.147, 6.942, 9.638], [4.949, 4.838, 6.364], [10.42, 5.111, 9.731], [9.481, 3.463, 7.463], [6.614, 1.457, 5.566], [8.233, 0.871, 7.544], [0.058, 4.29, 5.177], [7.301, 10.124, 9.751], [1.964, 1.089, 13.446], [3.51, 7.679, 9.077], [1.112, 4.947, 7.544], [1.286, 8.006, 5.897], [6.588, 0.692, 15.218], [2.169, 9.45, 11.811], [4.82, 10.1, 5.932], [6.773, 6.34, 7.33], [8.304, 5.52, 13.921], [10.152, 7.735, 9.751], [9.26, 3.594, 5.846], [5.319, 1.043, 6.422], [2.983, 2.597, 9.243], [4.483, 8.596, 14.984], [1.184, 10.579, 12.426], [9.29, 6.03, 7.528], [9.034, 8.709, 5.818], [0.013, 8.662, 5.169], [8.076, 6.075, 6.446], [2.578, 8.879, 5.508], [1.52, 6.485, 5.42], [8.101, 0.973, 5.921], [4.728, 9.86, 12.429], [4.338, 7.219, 14.11], [0.676, 6.52, 10.23], [0.62, 6.501, 11.827], [3.565, 8.89, 7.938], [4.25, 2.17, 6.026], [3.476, 7.482, 12.798], [6.515, 1.724, 12.622], [6.984, 5.78, 22.908], [0.197, 6.258, 17.594], [4.272, 6.018, 23.008], [4.111, 5.767, 19.246], [10.002, 4.031, 19.022], [3.388, 9.824, 20.911], [2.813, 9.324, 17.944], [4.388, 2.115, 23.047], [8.296, 0.666, 23.05], [0.442, 10.73, 19.602], [5.263, 7.237, 18.863], [9.509, 9.184, 19.335], [4.363, 4.504, 17.146], [7.053, 7.708, 22.221], [1.49, 3.974, 21.438], [5.35, 7.73, 23.44], [0.07, 3.898, 23.027], [8.8, 0.271, 18.393], [4.672, 2.111, 14.389], [1.62, 7.654, 18.302], [2.905, 6.436, 17.385], [1.452, 0.334, 17.768], [8.37, 1.789, 20.715], [2.717, 1.286, 19.284], [9.646, 9.488, 22.843], [2.664, 7.036, 19.984], [3.67, 2.752, 18.44], [7.001, 7.075, 16.017], [10.465, 4.275, 17.086], [8.112, 8.466, 23.614], [8.399, 6.59, 21.076], [9.262, 5.517, 22.601], [5.779, 2.364, 21.614], [9.606, 2.014, 19.125], [2.802, 2.524, 21.965], [4.982, 5.805, 21.193], [0.247, 9.016, 17.59], [2.418, 5.43, 22.444], [3.066, 0.407, 23.207], [8.571, 9.421, 21.132], [6.474, 4.286, 21.459], [1.905, 4.323, 16.103], [5.338, 1.973, 17.421], [5.602, 9.72, 17.062], [10.345, 7.177, 23.087], [4.261, 9.344, 22.677], [6.55, 8.798, 15.264], [6.978, 0.674, 17.606], [4.719, 4.065, 23.522], [5.58, 0.425, 23.167], [8.107, 3.705, 22.506], [8.017, 2.49, 17.807], [0.236, 7.638, 19.862], [9.192, 5.859, 19.41], [5.134, 3.873, 19.441], [9.473, 2.209, 22.384], [7.506, 4.678, 19.746], [0.294, 0.76, 22.994], [0.488, 0.434, 15.763], [8.82, 7.182, 16.654], [6.916, 0.525, 21.541], [9.617, 9.698, 15.008], [9.887, 3.664, 15.215], [2.965, 7.758, 22.903], [1.775, 0.628, 21.474], [8.438, 7.63, 18.567], [1.382, 7.235, 21.696], [5.886, 9.179, 21.274], [0.394, 2.317, 20.887], [0.1, 5.472, 21.024], [0.924, 9.204, 21.81], [6.32, 0.328, 19.452], [0.713, 0.912, 11.131], [7.835, 7.139, 11.958], [4.751, 9.257, 19.18], [2.515, 4.177, 19.532], [1.335, 2.254, 15.118], [7.248, 3.216, 14.774], [2.777, 1.584, 16.638], [6.651, 4.037, 17.786], [4.361, 0.483, 15.777], [4.073, 1.63, 11.987], [3.73, 5.947, 14.913], [9.705, 7.53, 12.844], [10.462, 9.727, 13.106], [8.525, 5.203, 17.213], [10.024, 7.765, 15.055], [6.774, 9.245, 11.548], [7.542, 3.09, 11.361], [5.913, 6.944, 13.669], [8.208, 9.357, 16.416]]}, "run_times": ["melt and quench of 2 cells with the learned potential PET-MAD, 64 runs (163 atoms): 2,431 to 6,362 s each on 4 vCPUs (AMD EPYC, Intel Xeon).", "r²SCAN relaxation, 128 runs (163 atoms): 152 to 1,458 s each on 16 vCPUs (AMD EPYC, Intel Xeon).", "HSE06 single point, 4 runs (163 atoms): 861 to 1,273 s each on 16 vCPUs (AMD EPYC, Intel Xeon)."]}